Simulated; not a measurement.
{"formula": "C16H39NaO6Si3", "space_group": "R3", "property": "orbital make-up of the electronic states", "method": {"name": "r²SCAN+rVV10, with Löwdin's projections of the states", "program": "our DFT code", "known_error": "In our tests on 61 crystals, our DFT code and VASP agreed within 0.05 eV on a centre and 1 point on a share nine times in ten, but another choice of orbitals often changes a share by 10 to 60% of itself, and typically moves a centre by 0.1 eV, or by 0.3 for an early metal's d and 0.7 for a metal's p."}, "notes": ["Our DFT code projects the states on free atoms' orbitals, made orthogonal by Löwdin's method, and our own script averages over energy, so counts and shares are approximate.", "A shell's centre is the mean energy of the middle 80% of its filled states, over all its element's atoms, and its marks are the means around their 10% and 90% points. Its count includes its share of the bonds, so a formally empty shell has one too.", "Energies are from the valence-band top, and states are counted down to −12 eV. A shell may have gaps between its marks, so its centre is a mean and needn't be a level. Weight in a distant band can pull a mark far out, and the centre too.", "The shares of the highest filled and the lowest empty state are means over any states that are degenerate with them. Those within 0.3 eV can differ, since a flatter band nearby can outweigh that state.", "The remaining notes are on the crystal's structure and ground state.", "In a crystal of molecules, the gap in r²SCAN+rVV10 was typically 35 to 45% narrower than by G₀W₀ in our tests."], "caution": "Some of these results are doubtful; see the notes after them.", "structure": {"cell": {"a": 14.822, "c": 8.862}, "sites": [["Na", "3a", 0, 0, -0.003], ["H", "9b", 0.0001, 0.7584, 0.9989], ["H", "9b", -0.0424, 0.7323, 0.6072], ["H", "9b", 0.0412, 0.2308, 0.327], ["H", "9b", 0.0182, 0.4942, 0.7858], ["H", "9b", 0.0343, 0.2389, -0.0016], ["H", "9b", 0.0255, 0.5655, 0.5331], ["H", "9b", 0.0436, 0.4328, 0.3895], ["H", "9b", 0.0856, 0.7916, 0.5351], ["H", "9b", 0.1031, 0.009, 0.3481], ["H", "9b", 0.1145, 0.4299, 0.2331], ["H", "9b", 0.1602, 0.4295, 0.4174], ["H", "9b", 0.1533, 0.6748, 0.1112], ["H", "9b", 0.1929, 0.4551, 0.8889], ["Si", "9b", 0.0582, 0.9222, 0.677], ["C", "3a", 0, 0, 0.635], ["C", "9b", 0.0056, 0.2107, 0.68], ["C", "9b", 0.0194, 0.8034, 0.5552], ["C", "9b", 0.0632, 0.8246, 0.9393], ["C", "9b", 0.0907, 0.5265, 0.7206], ["C", "9b", 0.1516, -0.004, 0.2684], ["O", "9b", 0.0208, 0.8758, 0.8558], ["O", "9b", 0.0697, 0.1556, 0.152]], "relaxed_in": "r²SCAN+rVV10", "starting_structure": "a measured one from the Crystallography Open Database"}, "values": {"filled_shells": {"H 1s": {"electrons_per_atom": 0.6, "centre_eV": -5.66, "lower_mark_eV": -9.2, "upper_mark_eV": -3.0}, "Si 3p": {"electrons_per_atom": 1.5, "centre_eV": -4.58, "lower_mark_eV": -10.3, "upper_mark_eV": -1.6}, "C 2p": {"electrons_per_atom": 3.2, "centre_eV": -5.52, "lower_mark_eV": -8.4, "upper_mark_eV": -2.2}, "O 2p": {"electrons_per_atom": 4.5, "centre_eV": -4.77, "lower_mark_eV": -8.7, "upper_mark_eV": -2.1}}, "shares_within_0.3_eV_of_the_valence_band_top_percent": {"C 2p": 76, "Si 3p": 10, "O 2p": 3, "H 1s": 2, "the rest": 10}, "shares_within_0.3_eV_of_the_conduction_band_bottom_percent": {"H 1s": 37, "C 2p": 15, "Si 3p": 2, "O 2p": 1, "the rest": 45}, "shares_of_the_highest_filled_state_percent": {"C 2p": 76, "Si 3p": 10, "O 2p": 3, "H 1s": 2, "the rest": 9}, "shares_of_the_lowest_empty_state_percent": {"H 1s": 36, "C 2p": 14, "Si 3p": 1, "O 2p": 1, "the rest": 47}}, "ground_state": {"method": "r²SCAN+rVV10", "program": "our DFT code", "energy_above_hull_meV_per_atom": 253, "magnetic_order": "none"}, "notes_on_the_results": {"notes": ["What a shell has below the lowest energy that is counted, as in the 2s bands of N, O and F, is left out, so its count can be short. That limit may run through a band here, so the marks and centres of Si 3p may depend on it.", "The rest of the states lies in shells that aren't named, such as most elements' outer s, or in no orbital, as between the atoms. At the conduction-band bottom it is so large that the named shells are a poor description. Most metals' empty p shells aren't projected on, so their neighbours' counts and shares take in part of that weight.", "The remaining notes are on the crystal's structure and ground state.", "Its volume ends 9% smaller than in the measured structure from which it began. The calculation leaves out thermal and zero-point expansion."]}, "run_times": {"this_property": ["Our DFT code, r²SCAN+rVV10 single point with density of states (65 atoms, 4×4×4 k-mesh, 8×8×8 k-mesh for the density of states): 92 s on 16 vCPUs (AMD EPYC)."]}}